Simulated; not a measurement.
{"kind": "the pinning of a ferroelectric domain wall by a point defect", "material": "PbTiO₃", "phase": "the tetragonal perovskite (P4mm), whose non-polar parent is cubic", "condition": "a bulk crystal with a and b held at SrTiO₃'s measured lattice constant (doi:10.1007/s002690000103) and c relaxed, as in an epitaxial film", "wall": "180° wall on (100)", "defect": "Al in place of Ti, with a charge of −1", "site": "at (0.5, 0.5, 0.5) of the non-polar parent's cell", "method": "Plane-wave PAW DFT at 0 K, with no applied field and no zero-point energy, in our DFT code, whose builds are named with the runs below. The main method is r²SCAN+rVV10, on whose forces the structures were relaxed. The periodic cell has 180 sites and two walls, and is 35 Å long. Its vectors are held at the clean cell's, midway through a step. The defect repeats every 7.8 Å along the wall, one to 65 Å², and every energy is for that area. A uniform background balances its charge, with no correction. Its images make a charged sheet, whose field can attract a wall that is more polarisable than a domain. One wall was put at 4 places, 3.9 Å apart. At each, the defect began on its own site, wherever the switching had carried that, and its diffusion wasn't searched. Deep in a domain the defect lies 9.8 Å or more from either wall. Each time DFT relaxed it, the learned potential PET-MAD then relaxed 11 shaken copies, and DFT tried the lowest other forms that it found, and those from the wall's other places, if any. A wall's stated distance leaves out any slide or lean of under a fifth of a step. At its lowest place, the host's moves and any empty site count from a clean cell whose wall lies only about there, which can shift them by 0.1 Å or more. A climbing elastic band joins each place to the next. It began on the clean wall's path, and on another too where PET-MAD found a lower one from other orders of the moving rows. The wall was held flat, so that all the rows of atoms in one plane reverse together, and PET-MAD proposed the band's steps. A wall that moves row by row meets lower barriers. The values in r²SCAN, PBEsol, LDA and HSE06 are single points on the main method's structures, which tend to agree better than separate relaxations would. In one test such points' barriers in the LDA and HSE06 changed by 15 mJ/m² with the cell's length, or about a fifth of a typical 180° wall's. Our DFT code's energies are on a shifted 3×3×1 k-mesh, where the relaxations and the images of the bands had 2×2×1, at a cutoff of 540 eV (510 in HSE06). Its search for lower electronic states was on for each of those points, which were closed shells, without spin.", "numerical_checks": "For 55 cases in AlN, GaN and ZnO, a cell of 1.5 or 2 times the area, with longer columns, changed 54 bindings by 0.012 eV on average (7% of their mean size, and 0.15 eV at most, though some under 0.04 eV rose by half or more), and one by 0.22 eV, or 46% (GaN's N vacancy with a charge of +3, which took another form in the wider cell). But the barrier through the defect, less the clean wall's, fell in 46 of the 47 that have one, on average by about 100% of its mean size, and in nine enough to change its sign. For three defects in PbTiO₃, at 2.25 times the area, those two changes were 27% and 87%. For six at HfO₂'s Pbca wall, at twice the area, they were 7% and 104%, and for a charged vacancy the second changed sign. At another of HfO₂'s (010) walls three bindings fell by 8 to 38%, most for a charged vacancy that had held the wall partway through a step. So barriers, and such bindings, hold only for the cell that is named. Other walls of fluorites, and the niobates, hadn't been compared so. In 16 cases VASP's bindings on the same structures differed by 4% on average. Three times as many shaken copies changed none of 15 defects in AlN, HfO₂ and PbTiO₃ by over 1 meV, but shakes can miss a lower form altogether. Only fluorites can have had such starts, and the method says if they did. ", "series": ["The 180° wall on (100), in PbTiO₃, a bulk crystal with a and b held at SrTiO₃'s measured lattice constant (doi:10.1007/s002690000103) and c relaxed, as in an epitaxial film, with a defect at (0.5, 0.5, 0.5) of the non-polar parent's cell, in a supercell of 180 sites, changing the defect"], "lab_check": "No measured barrier or binding energy was found, nor any directly measured wall energy, so those are unchecked. The check on walls' widths was missed. In the main method PbTiO₃'s 90° wall has a width 2ξ of 3.5 Å, against 10 to 15 Å imaged at room temperature (65 to 77% less), and its energy of 70 mJ/m² is 40% above an estimate from those images (both as quoted in arXiv:cond-mat/0109257). Its 180° wall on SrTiO₃'s lattice goes from −90% to +90% in 1.4 cells, against 2 to 3 (arXiv:2209.01912). BaTiO₃'s 90° wall couldn't be compared, since its unstrained tetragonal phase is unstable at 0 K. PbTiO₃'s c/a is 1.086 in the main method and 1.167 in plain r²SCAN, against 1.064 at room temperature (2 and 10% more; doi:10.1107/S2052520616005114). Fe paired with an oxygen vacancy pins walls more than Nb does, as the hardening of PZT suggests (PMC5458888).", "frame": "The wall lies in the xy plane, with the domain A above it and B below, and a step moves it upwards, so that B grows. From the non-polar parent, A's cations are shifted against its anions towards +x, and B's towards −x, and at a 90° wall both towards +z as well. A row is a line of atoms along x.", "meanings": "The binding energy is how far the lowest of the wall's places lies below the defect deep in the domain that it prefers. It's about zero or negative for a defect that repels the wall. The highest climb is the largest rise from any place to a later one as the wall passes, where steps beyond those calculated are taken to have the clean barrier.", "binding_energy_eV": {"r²SCAN+rVV10": 0.12, "r²SCAN": 0.121, "PBEsol": 0.119, "LDA": 0.122, "HSE06": 0.135}, "energy_deep_in_B_less_that_deep_in_A_eV": {"r²SCAN+rVV10": 0.001, "r²SCAN": 0.001, "PBEsol": 0.001, "LDA": 0.001, "HSE06": 0.002}, "clean_wall's_barrier_eV": {"r²SCAN+rVV10": 0.335, "r²SCAN": 0.349, "PBEsol": 0.336, "LDA": 0.379, "HSE06": 0.417}, "barrier_of_the_step_through_the_defect_upwards_and_downwards_eV": {"r²SCAN+rVV10": [0.23, 0.23], "r²SCAN": [0.243, 0.243], "PBEsol": [0.218, 0.218], "LDA": [0.267, 0.267], "HSE06": [0.303, 0.304]}, "highest_climb_to_pass_the_defect_upwards_and_downwards_eV": {"r²SCAN+rVV10": [0.455, 0.454], "r²SCAN": [0.471, 0.47], "PBEsol": [0.455, 0.455], "LDA": [0.502, 0.5], "HSE06": [0.554, 0.553]}, "agreement": "The methods agree on the sign of the defect's binding energy to the wall, and span 12% of the largest value. The methods agree on the sign of the barrier of the step through the defect, as the mean of its two directions, less the clean wall's, and span 11% of the largest value. The methods agree on the sign of the highest climb to pass the defect, in the harder direction, less the clean wall's barrier, and span 13% of the largest value.", "as_the_wall_passes": {"states": ["defect deep in A", "wall 5.9 Å below the defect", "top of band 1", "wall 2.0 Å below the defect", "top of band 2", "wall 2.0 Å above the defect", "top of band 3", "wall 5.9 Å above the defect", "defect deep in B"], "energies_eV": {"r²SCAN+rVV10": [0.0, -0.019, 0.262, -0.12, 0.111, -0.119, 0.263, -0.018, 0.001], "r²SCAN": [0.0, -0.019, 0.274, -0.121, 0.121, -0.121, 0.275, -0.018, 0.001], "PBEsol": [0.0, -0.018, 0.259, -0.119, 0.1, -0.118, 0.26, -0.017, 0.001], "LDA": [0.0, -0.02, 0.295, -0.122, 0.145, -0.122, 0.296, -0.017, 0.001], "HSE06": [0.0, -0.021, 0.338, -0.135, 0.168, -0.135, 0.34, -0.019, 0.002]}}, "in_r²SCAN+rVV10": {"clean_wall_energy_mJ_per_m2": 177, "single_domain": {"lattice_Å": {"a": 3.905, "c": 4.133}, "tensile_stress_GPa": {"a": 1.4, "c": 0.0}, "change_of_polarisation_as_the_wall_passes_by_Berry_phases_µC_per_cm2": 180.6}, "deep_in_A": {"Al in place of Ti": {"distances_to_the_nearest_counter_ions_Å": [1.81, 1.93, 1.94, 1.94, 1.95, 2.38], "Bader_charge": 2.59}, "furthest_move_of_a_host_atom": "Pb, by 0.12 Å"}, "deep_in_B": {"Al in place of Ti": {"distances_to_the_nearest_counter_ions_Å": [1.82, 1.93, 1.94, 1.94, 1.95, 2.38], "Bader_charge": 2.59}, "furthest_move_of_a_host_atom": "Pb, by 0.11 Å"}, "at_the_lowest_of_the_wall's_places": {"Al in place of Ti": {"distances_to_the_nearest_counter_ions_Å": [1.86, 1.91, 1.93, 1.94, 1.95, 2.27], "Bader_charge": 2.59}, "furthest_move_of_a_host_atom": "Pb, by 0.34 Å"}}, "from_the_last_filled_level_to_the_first_empty_one_on_the_k-mesh_deep_in_A_deep_in_B_and_at_the_lowest_place_eV": {"r²SCAN+rVV10": [2.37, 2.37, 2.38], "HSE06": [3.26, 3.26, 3.27], "with_the_walls_and_no_defect": {"r²SCAN+rVV10": 2.45, "HSE06": 3.34}}, "structure_in_r²SCAN+rVV10": {"about": "The atoms within 3.9 Å of the defect at the lowest of the wall's places, in Å from it.", "atoms": ["Al 0.000 0.000 0.000", "O 1.857 -0.004 -0.104", "O -0.232 -0.005 1.894", "O -0.167 -0.013 -1.925", "O -0.221 1.925 -0.034", "O -0.217 -1.933 -0.030", "O -2.267 -0.007 -0.043", "Pb 1.980 -1.819 -1.790", "Pb 1.984 1.858 -1.782", "Pb -1.802 1.934 1.920", "Pb -1.805 -1.935 1.923", "Pb -2.020 -1.913 -1.880", "Pb -2.010 1.968 -1.873", "Pb 2.289 -1.920 1.929", "Pb 2.289 1.923 1.931", "Ti 0.077 -0.004 3.843", "Ti -0.263 0.006 -3.849"]}, "run_times": ["r²SCAN+rVV10 relaxation of the unit cell in our DFT code, with starts or steps proposed by the learned potential PET-MAD, and its Berry phases, 2 runs (5 atoms): 31 to 37 s each on 8 vCPUs (AMD EPYC).", "r²SCAN+rVV10 relaxations and elastic bands of a clean wall in our DFT code, with starts or steps proposed by the learned potential PET-MAD (45 atoms): 1,074 s on 8 vCPUs (AMD EPYC).", "r²SCAN+rVV10 single points in our DFT code, with a search for lower electronic states (45 atoms): 263 s on 8 vCPUs (AMD EPYC).", "r²SCAN+rVV10 relaxations and elastic bands of the clean wall in the defect's cell, in our DFT code, with starts or steps proposed by the learned potential PET-MAD (180 atoms): 1,959 s on 16 vCPUs (AMD EPYC).", "r²SCAN+rVV10 relaxations of the defect with the wall at one place, in our DFT code, with starts or steps proposed by the learned potential PET-MAD, 6 runs (180 atoms): 266 to 748 s each on 16 vCPUs (AMD EPYC).", "r²SCAN+rVV10 relaxations in our DFT code, where the defect's forms at the wall's places differed, from each other's: 7 s on 16 vCPUs (AMD EPYC).", "r²SCAN+rVV10 elastic bands of one step of the wall, in our DFT code, with starts or steps proposed by the learned potential PET-MAD, 3 runs (180 atoms): 1,097 to 2,141 s each on 16 vCPUs (AMD EPYC, Intel Xeon).", "r²SCAN+rVV10 single points in our DFT code, with a search for lower electronic states, 2 runs (180 atoms): 2,057 to 3,120 s each on 16 vCPUs (AMD EPYC, Intel Xeon 6975P-C).", "r²SCAN single points in our DFT code, with a search for lower electronic states, 2 runs (180 atoms): 1,977 to 3,835 s each on 16 vCPUs (AMD EPYC, AMD EPYC 9755).", "PBEsol single points in our DFT code, with a search for lower electronic states, 2 runs (180 atoms): 908 to 1,201 s each on 16 vCPUs (Intel Xeon, Intel Xeon 6975P-C).", "LDA single points in our DFT code, with a search for lower electronic states, 2 runs (180 atoms): 327 to 1,148 s each on 16 vCPUs (AMD EPYC, Intel Xeon 6975P-C).", "HSE06 single points in our DFT code, with a search for lower electronic states, 2 runs (180 atoms): 246 to 425 s each on one H100."]}